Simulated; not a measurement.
{"formula": "AgInTe2", "space_group": "Pna2_1", "property": "Seebeck coefficient against doping and temperature", "of": {"carriers": "electrons"}, "method": {"name": "Boltzmann equation at a constant relaxation time, on HSE06's bands with spin–orbit coupling, as our own script fitted them to its levels and r²SCAN's", "program": "The DFT code and BoltzTraP2 26.3.1", "known_error": "In our tests on 16 doped crystals with gaps under 1 eV in r²SCAN, it missed 66 measured coefficients by 20 μV/K in the median, and nine in ten by under 70. Our checks add no k-points between the lines that a note describes, so a value can occasionally be off by several times what they show, above all where many bands cross near an edge, as in a supercell."}, "notes": ["Each mass is that of one parabolic band with as many electrons and the same conductivity or Seebeck coefficient.", "The values without an axis are for grains of all orientations side by side.", "While one sign of carrier conducts, the coefficient depends on how the relaxation time changes with energy, and not on its length. The second set of values has scattering in proportion to the density of states, which in doped crystals missed measurements by more, nearly always falling short, and sometimes had the wrong sign.", "Doping only moves the Fermi level in the static crystal's bands, which is crude at 10²¹ per cm³. Phonon drag and polarons are left out, and whether the crystal can be so doped or so heated isn't calculated.", "The remaining notes are on the crystal's structure and ground state.", "r²SCAN+rVV10 puts Cu's and Ag's filled d levels too high, so such a compound's gap is typically 0.6 to 1.1 eV too narrow, and can close.", "With spin–orbit coupling a gap in r²SCAN+rVV10 is usually too narrow, so it needn't be nearer the real one than the gap without."], "caution": "Some of these results are doubtful; see the notes after them.", "values": {"net_doping_per_cm3": [1e+18, 1e+19, 1e+20, 1e+21], "seebeck_coefficient_microvolt_per_K": {"300 K": [-190, -62, null, null], "600 K": [-280, -117, null, null], "900 K": [-339, -165, -72, null]}, "seebeck_coefficient_with_scattering_by_density_of_states_microvolt_per_K": {"300 K": [-140, -26, null, null], "600 K": [-218, -60, null, null], "900 K": [-270, -95, 13, null]}, "seebeck_coefficient_by_axis_microvolt_per_K": {"a": {"300 K": [-188, -61, null, null], "600 K": [-278, -115, null, null], "900 K": [-336, -161, -67, null]}, "b": {"300 K": [-190, -62, null, null], "600 K": [-281, -118, null, null], "900 K": [-340, -167, -87, null]}, "c": {"300 K": [-190, -62, null, null], "600 K": [-281, -118, null, null], "900 K": [-340, -166, -63, null]}}, "conductivity_over_relaxation_time_1e18_per_ohm_m_s": {"300 K": [0.29, 2.3, null, null], "600 K": [0.25, 2.2, null, null], "900 K": [0.22, 2.0, 11, null]}, "conductivity_over_relaxation_time_by_axis_1e18_per_ohm_m_s": {"a": {"300 K": [0.27, 2.2, null, null], "600 K": [0.24, 2.0, null, null], "900 K": [0.21, 1.8, 9.4, null]}, "b": {"300 K": [0.27, 2.2, null, null], "600 K": [0.24, 2.1, null, null], "900 K": [0.21, 1.9, 11, null]}, "c": {"300 K": [0.32, 2.6, null, null], "600 K": [0.28, 2.4, null, null], "900 K": [0.25, 2.2, 12, null]}}, "undoped_seebeck_coefficient_microvolt_per_K": {"600 K": -521, "900 K": -343}, "undoped_seebeck_coefficient_with_scattering_by_density_of_states_microvolt_per_K": {"600 K": -718, "900 K": -477}, "undoped_seebeck_coefficient_by_axis_microvolt_per_K": {"a": {"600 K": -462, "900 K": -311}, "b": {"600 K": -524, "900 K": -345}, "c": {"600 K": -572, "900 K": -370}}, "undoped_conductivity_over_relaxation_time_1e18_per_ohm_m_s": {"600 K": 0.00071, "900 K": 0.02}, "undoped_conductivity_over_relaxation_time_by_axis_1e18_per_ohm_m_s": {"a": {"600 K": 0.0007, "900 K": 0.019}, "b": {"600 K": 0.00067, "900 K": 0.019}, "c": {"600 K": 0.00076, "900 K": 0.022}}, "undoped_carriers_of_each_sign_per_cm3": {"600 K": 2300000000000000.0, "900 K": 7.6e+16}, "fermi_level_above_the_conduction_band_bottom_eV": {"300 K": [0.02, 0.16, null, null], "600 K": [-0.03, 0.15, null, null], "900 K": [-0.11, 0.11, 0.47, null]}, "conductivity_mass_in_electron_masses": {"300 K": [0.098, 0.12, null, null], "600 K": [0.11, 0.13, null, null], "900 K": [0.13, 0.14, 0.26, null]}, "seebeck_mass_in_electron_masses": {"300 K": [0.088, 0.097, null, null], "600 K": [0.093, 0.1, null, null], "900 K": [0.1, 0.11, 0.18, null]}, "highest_power_factor_over_relaxation_time_1e10_W_per_m_K2_s": {"300 K": 1.1, "600 K": 3.0, "900 K": 6.0}, "doping_at_that_power_factor_per_cm3": {"300 K": 2e+18, "600 K": 7e+18, "900 K": 1e+20}, "seebeck_coefficient_at_that_power_factor_microvolt_per_K": {"300 K": -134, "600 K": -137, "900 K": -71}, "with_a_coefficient_of_at_least_100_microvolt_per_K": {"highest_power_factor_over_relaxation_time_1e10_W_per_m_K2_s": {"900 K": 5.5}, "doping_at_that_power_factor_per_cm3": {"900 K": 2e+19}, "seebeck_coefficient_at_that_power_factor_microvolt_per_K": {"900 K": -132}}, "gap_of_these_bands_eV": 0.85}, "structure": {"cell": {"a": 7.846, "b": 9.11, "c": 7.488}, "sites": [["Ag", "4a", 0.0906, 0.1233, 0], ["In", "4a", 0.0777, 0.626, 0.0045], ["Te", "4a", 0.0786, 0.6299, 0.629], ["Te", "4a", 0.0852, 0.1206, 0.6298]], "relaxed_in": "r²SCAN+rVV10", "starting_structure": "a guess, made by putting other elements into another crystal's structure, and relaxing or resizing it with learned potentials"}, "ground_state": {"method": "r²SCAN+rVV10", "program": "dft", "energy_above_hull_meV_per_atom": 6, "magnetic_order": "none"}, "notes_on_the_results": {"notes": ["The bands are r²SCAN's, corrected by a fit to HSE06's own levels at 35 k-points. Near the edges the fit misses a point that is left out of it by about 2 meV, on average.", "The bands have a gap of 0.85 eV, against a gap of 0.48 eV in r²SCAN with spin–orbit coupling. HSE06 was made self-consistent on a thin k-mesh, which can widen a narrow gap by about 0.05 eV.", "Within 0.3 eV of their bottom, the conduction bands have minima at Γ (one valley).", "The sums count the calculated bands' states within 1.2 eV of the band edges, with BoltzTraP2's limit on the Fermi function's argument (fd._FD_XMAX) set to 60. For the second set, our script finds the mean squared velocity at each energy in bins of 0.005 meV, on up to eight randomly shifted k-meshes.", "BoltzTraP2 interpolated the bands from 412 k-points that symmetry leaves distinct, and misses further points near the edges by about 1 meV. The crystal's lattice planes lie up to 9.1 Å apart, so each k-point near a band edge was put on a line of 12 across the zone, at right angles to those planes. As a check, the sums were repeated with lines of half as many, and with a Fourier series that is smoother from one line to the next, each time with other random shifts. That changes the given tables of Seebeck coefficients and conductivities by 2% or less, with a coefficient's size taken as at least 86 μV/K and at most 500.", "The undoped values hang on the gap, and the coefficient above all on the assumption that electrons and holes have the same relaxation time. At 600 and 900 K they hold only for a perfect crystal, since a real one's defects can outnumber so few carriers. At 300 K so few carriers cross the gap that they aren't given.", "A null Seebeck coefficient at one doping is where the Fermi level would lie over 0.5 eV beyond the gap, which wasn't calculated.", "The highest power factor is sought among the dopings of 10¹⁷ to 10²¹ per cm³ that give the coefficient the carriers' own sign, and leave the Fermi level within 0.5 eV of the gap. At 900 K it is still rising at one of those limits. At 900 K its coefficient is under 100 μV/K in size, so the carriers' own conduction of heat would leave a poor thermoelectric.", "The remaining notes are on the crystal's structure and ground state.", "The crystal lies 6 meV per atom above another structure of this formula, a measured one (COD 1509412) in space group I-42d."]}, "run_times": {"this_property": ["r²SCAN single point, 2 runs (16 atoms): 27 s (3×3×3 k-mesh) and 50 s (72 k-points) on 4 vCPUs (AMD EPYC).", "r²SCAN single point with band energies (16 atoms, 54 k-points, bands at 72 k-points): 48 s on 16 vCPUs (AMD EPYC).", "r²SCAN single point with band energies (16 atoms, 54 k-points, bands at 4 k-points): 42 s on 4 vCPUs (AMD EPYC).", "r²SCAN+SOC single point with band energies, 7 runs (16 atoms, 36 k-points): from 28 s (bands at 11 k-points) to 3.7 min (bands at 56 k-points) on 16 vCPUs, summing to 7.5 min.", "Gaussian-process model of a hybrid's correction to the bands, 3 runs: 1 to 2 s each on 4 vCPUs (AMD EPYC), summing to 5 s.", "HSE06+SOC single point with band energies, 5 runs (16 atoms, 8 k-points, bands at 6 k-points, light settings): 5.2 to 8.5 min each on 32 vCPUs (Intel Xeon), summing to 35 min.", "r²SCAN+SOC single point with band energies, 5 runs (16 atoms, 36 k-points): from 4.4 min (bands at 61 k-points) to 5.9 min (bands at 62 k-points) on 16 vCPUs (Intel Xeon), summing to 27 min.", "BoltzTraP2, band interpolation and Boltzmann transport, 3 runs (16 atoms, 20 bands): from 21 s (412 irreducible k-points) to 24 s (315 irreducible k-points) on 4 vCPUs (AMD EPYC), summing to 67 s.", "BoltzTraP2, band interpolation and search for valleys (16 atoms, 20 bands, 111 irreducible k-points): 6 s on 4 vCPUs (AMD EPYC).", "Together these used 28 vCPU-hours."]}}